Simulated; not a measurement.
{"formula": "Cs2AgPuBr6", "space_group": "C2/m", "property": "magnetic ordering temperature, exchange couplings and magnons", "method": {"name": "r²SCAN+U (U = 1 eV on Pu) fit to collinear orders' energies, with a classical Monte Carlo", "program": "The DFT code and UppASD 6.0.2", "known_error": "Our tests had too few crystals with such spins to give its error."}, "notes": ["These values belong to the calculated collinear order, which may well not be the real one, and another order would have others.", "The couplings are from the energies of collinear orders, with the relaxed crystal held. 12 runs were made, in cells of up to 40 atoms. The k-meshes have 12 to 18 points.", "The Curie–Weiss temperature is much rougher than an ordering temperature, and can have the wrong sign where couplings compete.", "With the same couplings, quantum spins S would have mean-field and Curie–Weiss temperatures (S + 1)/S times as large as these classical ones.", "With a U the couplings and magnons may still be too strong. Classical spins order too low, which can hide that in the temperature.", "The remaining notes are on the crystal's structure and ground state.", "An order of f orbitals can distort a crystal far more here than it really does.", "With spin–orbit coupling a gap in r²SCAN+U is usually too narrow, so it needn't be nearer the real one than the gap without.", "r²SCAN+U can choose the wrong magnetic order, or give one to a crystal that really has none."], "caution": "Some of these results are doubtful; see the notes after them.", "structure": {"cell": {"a": 13.665, "b": 7.923, "c": 6.817, "beta": 92.2}, "sites": [["Cs", "4i", 0.3347, 0, 0.238], ["Ag", "2a", 0, 0, 0], ["Pu", "2c", 0, 0, 0.5], ["Br", "4i", 0.1691, 0, 0.7678], ["Br", "8j", 0.0858, 0.255, 0.2618]], "relaxed_in": "r²SCAN+U (U = 1 eV on Pu)", "starting_structure": "a calculated one from the Alexandria database"}, "values": {"curie_temperature_K": null}, "ground_state": {"method": "r²SCAN+U", "program": "dft", "energy_above_hull_meV_per_atom": 0, "magnetic_order": "ferromagnetic", "kind_of_order_is_decided_in_this_method": false}, "notes_on_the_results": {"notes": ["Because of the f moments of Pu, none of the figures below is given as a value.", "They are fitted to E = −Σ J e·e over pairs of unit vectors, so a positive J favours parallel spins. There are 3 couplings, out to 7.9 Å, which take in those of longer bonds. The fit misses the energies by 0.00 meV per spin, where those energies span 0.22 meV per spin. The spins are Pu 5.0 μB, by the orders' net moments. Spin–orbit coupling is left out, and the functional describes the f moments of Pu badly, so what follows may be far from the truth.", "The chief couplings in meV, each with the first atom's number of such neighbours: Pu–Pu +0.09 (2 at 6.82 Å), +0.01 (4 at 7.90 Å), −0.01 (2 at 7.92 Å).", "All of one atom's couplings add up to: Pu +0.20 meV.", "Cooled in UppASD, the model ends in a spiral with a period of about 23 Å, 0.01 meV per spin below this order. That gain is 4.9% of the cooled state's energy. In that state the Pu–Pu pairs at 7.90 Å that are parallel in this order have a mean cosine of +0.46, and the Pu–Pu pairs at 7.92 Å that are parallel in this order have a mean cosine of −0.58.", "In a classical Monte Carlo (UppASD) the cooled state orders at 0.31 K, against 0.81 K in mean field. That state isn't the collinear order that was calculated. The Curie–Weiss temperature is +0.77 K for these classical spins.", "The remaining notes are on the crystal's structure and ground state.", "The crystal's relaxation began in space group P-3m1 with 10 atoms in the primitive cell, and didn't keep that symmetry.", "The ground state's moments on plutonium are the spins alone, without the orbital moments that spin–orbit coupling brings. The real moments on plutonium, and their order, may be quite different, or they may vanish.", "The magnetic order is undecided, since the lowest states are too close to rank with confidence."]}, "run_times": {"this_property": ["r²SCAN+U single point, 12 runs (spin-polarised): from 22 s (20 atoms, 18 k-points) to 4.0 min (40 atoms, 12 k-points) on 16 vCPUs, summing to 19 min.", "UppASD, classical Heisenberg Monte Carlo temperature scan with the model's ground state (1 spin and 4 couplings per cell, supercells of some thousands of spins): 41 s on 16 vCPUs (Intel Xeon).", "Together these used 5.3 vCPU-hours."]}}